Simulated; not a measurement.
{"formula": "PtGaGe", "space_group": "F-43m", "property": "optical response and colour of a metal", "method": {"name": "r²SCAN", "program": "dft", "known_error": "In our tests on 21 metals, its reflectance near 633 nm missed the measured one by 4 percentage points in the median, but by 19 to 28 in copper, TiN and AuAl₂, and in an earlier test by 38 in VN."}, "notes": ["The spectrum is that of independent particles, without local fields or spin–orbit coupling. The free electrons' damping isn't calculated, but taken as 0.1 eV. The transitions between bands are smeared by 0.1 eV, and their lifetimes, which would smooth peaks and dips, are left out.", "A reflectance is a flat surface's at normal incidence, and the colour is that of its mirror reflection in daylight. They and ε are means over polarisations. The film is free-standing and has that mean ε, and the sunlight is AM1.5G. The sphere is far smaller than the wavelength, and a value for a range is a mean over photon energy. The dip is the lowest clear local minimum from 390 to 750 nm, and its place is only rough.", "The lowest plasmon is taken as the first energy at which ε₁ rises through zero with an ε₂ under 2, or under 5 if that zero is sharp. The strongest peak of energy loss can lie far higher. Over 8 eV ε₁ often grazes zero, so the plasmon can be many eV wide, and another zero could have counted. Its energy hasn't been tested against measurement."], "values": {"unscreened_plasma_energy_of_free_electrons_eV": 6.96, "lowest_plasmon_eV": 15.6, "interband_onset_eV": null, "reflectance_percent": {"450 nm": 51, "550 nm": 52, "633 nm": 59, "650 nm": 60}, "permittivity_at_633_nm": {"ε1": -6.3, "ε2": 16}, "dip_in_reflectance": {"wavelength_nm": 490, "reflectance_percent": 49}, "interband_ε2": {"0.5 eV": 28, "0.75 eV": 19, "1 eV": 18, "1.25 eV": 18, "1.5 eV": 17, "2 eV": 15, "3 eV": 13, "5 eV": 4.9}, "plasmonic_quality_−ε1/ε2_at_633_nm": 0.4, "colour_CIELAB": {"L*": 78, "a*": 5, "b*": 3, "C*": 5}, "sunlight_absorbed_by_an_opaque_piece_percent": 35, "daylight_through_a_10_nm_film_percent": 30, "absorption_of_a_small_sphere_in_water_um2_per_um3": {"400 to 700 nm": 18, "700 to 1350 nm": 5.6}, "mean_interband_ε2_from_800_to_2500_nm": 19}, "structure": {"cell": {"a": 5.967}, "sites": [["Pt", "4a", 0, 0, 0], ["Ga", "4c", 0.25, 0.25, 0.25], ["Ge", "4d", 0.75, 0.75, 0.75]], "relaxed_in": "r²SCAN", "starting_structure": "a calculated one from the Open Quantum Materials Database"}, "ground_state": {"method": "r²SCAN", "program": "dft", "energy_above_hull_meV_per_atom": 0, "magnetic_order": "none"}, "notes_on_the_results": {"notes": ["The mean ε₁ first rises through zero at 4.95 eV, but with an ε₂ of 4.9 that is too damped to count as a plasmon. With such a loss a zero counts only if its width is under a fifth of its energy, and this one's width is 1.83 eV. The lowest zero that is sharp, or has little loss, is the plasmon at 15.60 eV.", "Up to 8 eV, the mean ε₂ of the transitions between bands has a local peak of 10 at 7.0 eV. It is already over 1 at 0.3 eV, the lowest energy that is looked at, so no onset is given. A clear window, in which it stays under 1 just above the plasmon, is looked for only where the plasmon lies under 5 eV.", "Between 0.5 and 5 eV, a small sphere of it in water absorbs with its most prominent peak at 4.60 eV, where its cross-section for each volume is 91 μm² per μm³ and ε is −2.2 + 5.1i. The sphere's plasmon needs ε₁ near −3.5 and a small ε₂."]}, "run_times": {"this_property": ["r²SCAN single point with independent-particle optics (3 atoms, 10×10×10 k-mesh, 22 empty bands, k·p interpolation between the k-points): 63 s on 4 vCPUs (Intel Xeon Platinum 8488C)."]}}